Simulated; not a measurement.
{"formula": "KAgBiF5", "space_group": "C2/c", "property": "electric field gradients and quadrupole couplings", "method": {"name": "r²SCAN", "program": "dft", "known_error": "In our tests on 74 crystals, 83 quadrupole couplings of various elements lay typically 10% from the measured ones, and within 25% four times in five, though small ones can be far off."}, "notes": ["The gradients are for atoms at rest. Vzz is the tensor's principal value of largest size. A coupling is the size of eQVzz/h, for the isotope's tabulated quadrupole moment Q (Stone, IAEA, INDC(NDS)-0833, 2021, and for Bi arXiv:2503.19488). A site's number counts its element's sites in the structure's order. The gradients are calculated with harder PAW data than usual, which can change the gradients at elements other than Bi by about a tenth.", "Spin–orbit coupling is left out, which can move the gradients at and beside Bi. In our tests it moved some heavy elements' by next to nothing, and Bi's in Bi₂Se₃ by over half.", "The remaining notes are on the crystal's structure and ground state.", "r²SCAN puts Cu's and Ag's filled d levels too high, so such a compound's gap is typically 1 to 2 eV too narrow, and can close.", "With spin–orbit coupling a gap in r²SCAN is usually too narrow, so it needn't be nearer the real one than the gap without."], "structure": {"cell": {"a": 6.905, "b": 10.811, "c": 8.114, "beta": 100.68}, "sites": [["K", "4e", 0, 0.3526, 0.25], ["Ag", "4e", 0, 0.6612, 0.25], ["Bi", "4a", 0, 0, 0], ["F", "4e", 0, 0.1008, 0.25], ["F", "8f", 0.1312, 0.1736, 0.6215], ["F", "8f", 0.1856, 0.4339, 0.9814]], "relaxed_in": "r²SCAN", "starting_structure": "a calculated one from the Alexandria database"}, "values": {"sites": {"K": {"Vzz_1e21_V_per_m2": -2.83, "asymmetry": 0.21, "isotope": "39K", "quadrupole_coupling_size_MHz": 4.13, "highest_NQR_line_MHz": 2.08}, "Ag": {"Vzz_1e21_V_per_m2": 7.23, "asymmetry": 0.33}, "Bi": {"Vzz_1e21_V_per_m2": 20.3, "asymmetry": 0.54, "Vzz_axis": "towards a neighbouring F", "isotope": "209Bi", "quadrupole_coupling_size_MHz": 207, "highest_NQR_line_MHz": 33.7}, "F1": {"Vzz_1e21_V_per_m2": 4.85, "asymmetry": 0.75}, "F2": {"Vzz_1e21_V_per_m2": 6.04, "asymmetry": 0.22}, "F3": {"Vzz_1e21_V_per_m2": 6.05, "asymmetry": 0.6}}}, "ground_state": {"method": "r²SCAN", "program": "dft", "energy_above_hull_meV_per_atom": 112, "magnetic_order": "none"}, "notes_on_the_results": {"notes": ["By Löwdin's projections, Bi's p orbital along the axis of Vzz holds 0.41 electrons, and the two across it 0.42 each on average. These counts move charge from anions to cations, so they compare only between sites with like neighbours, and to about 0.03 electron. In our tests an imbalance of under 0.2 electron followed the gradient poorly."]}, "run_times": {"this_property": ["r²SCAN single point with electric field gradients (16 atoms, 144 k-points, 800 eV cutoff): 59 s on 16 vCPUs (Intel Xeon).", "r²SCAN single point (16 atoms, 144 k-points): 13 s on 16 vCPUs (Intel Xeon).", "Together these used 19 vCPU-minutes."]}}